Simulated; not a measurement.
{"layers_of": "NH2", "formula": "H2N", "series": "Only the coverage changes.", "face": "Ir(100)", "about": "Part of a network of reactions for the thermal atomic layer deposition of Ir on itself. The slab was cut from the crystal at rev-vdW-DF2's lattice (a = 3.859 Å), and is 7.7 Å thick, with its lowest 60% of atoms held. In rev-vdW-DF2 its surface energy is 22% above that of the lowest face that was tried, (111). In rev-vdW-DF2's tests of this slab with Cl, CO and an adatom, a finer k-mesh than the energies' moved an energy of adsorption by up to 0.009 eV (0.5%), a wider cell (where the site was the same) by 0.02 eV (0.9%), and more held layers by 0.06 eV (3.3%), where the percentages are of those energies' mean size. This face is as it was cut. A real clean Ir(100) takes on a denser, nearly hexagonal top layer, which many adsorbates undo, and which wasn't calculated.", "method": "Plane-wave PAW DFT in our DFT code. rev-vdW-DF2 made the structures and vibrations, from starts that learned potentials proposed, and r²SCAN+rVV10, optB88-vdW and RPBE are single points on those structures. optB88-vdW is close kin to rev-vdW-DF2, so their agreement shows little. RPBE has no dispersion, so it binds large fragments too weakly, to the slab and to each other. A star marks what is adsorbed. Energies are electronic, with no zero-point energy unless they say so. PET-MAD ran with D3 dispersion. The slab is Ir80, with its lowest 48 atoms held, in a cell of 1.19 nm² by 25 Å, with a dipole correction. Its k-mesh is 2×2 shifted for structures and 3×3 shifted for energies, which are extrapolated from a Gaussian smearing of 0.2 eV. Each energy had a search for lower electronic states. rev-vdW-DF2's also tested for a magnet, and the other methods have spin only where it found one. Each layer is the lowest that was found with every copy whole and touching the slab, and with no atom of the slab over about 1.8 Å from its site. It has to repeat with the cell, so an order that doesn't fit is missed. Copies may not come within bonding distance, of about 1.25 single bonds, except by metal, Si or B atoms, or as bare P. Nothing here tests a layer against breaking up, or against a compound of the film.", "known_errors": ["Against 9 binding energies of H, O and small molecules on Ru, Rh and Ir, derived from measurements, the mean absolute error was 0.33 eV (29% of the mean size) in rev-vdW-DF2, 0.49 (43%) in r²SCAN+rVV10, 0.33 (29%) in optB88-vdW and 0.29 (25%) in RPBE. In rev-vdW-DF2, all of them were too strong. RPBE's error is mostly that of NH₃ and two alkanes, which it binds too weakly or not at all. In rev-vdW-DF2, 7 differences between them of over 0.2 eV (0.61 on average) were 25% off, and 100% had the right sign. So rev-vdW-DF2 missed our pass mark (0.2 eV and 25%, with differences under 50% off and 85% right in sign). Trends between faces are barely tested. No measured case had a halogen, a precursor or a large ligand, or was on Mo or a compound.", "Against the 7 densest layers seen in vacuum on Ru and Rh, the mean absolute error was 0.10 of a layer (17% of the mean size) in rev-vdW-DF2, 0.14 (23%) in r²SCAN+rVV10, 0.10 (17%) in optB88-vdW and 0.08 (14%) in RPBE. Ours end where one more molecule binds by under 30 kT, partly at assumed temperatures, and Cl's and Br's were 56% and 31% too dense in rev-vdW-DF2, though slow sticking may limit the measured ones. Against 2 measured falls of binding with coverage on Ru, the mean absolute error was 0.18 eV (41% of the mean size) in rev-vdW-DF2, 0.15 (34%) in r²SCAN+rVV10, 0.18 (40%) in optB88-vdW and 0.07 (16%) in RPBE. So rev-vdW-DF2 met our pass mark (20% in the layers, and 0.2 eV and 50% in the falls). No measured case was of a large ligand, or on Mo or a compound.", "For 42 random fragments and faces, a search twice as long from another seed differed by 0.010 eV a copy on average over 216 counts (4% of their mean change with coverage), and 0.24 at worst, where no atom of the slab had moved by over 0.8 Å. Where one had, it was 0.037 eV a copy on average over 69 counts (11% of their mean change with coverage), and 0.23 at worst.", "In 54 random cases with no spin in the narrower cells, VASP's r²SCAN+rVV10 gave the changes in a copy's mean energy with coverage within 0.011 eV of this program's on average (2.4% of their mean size), and 0.05 eV at worst."], "search": "At each count the learned potential PET-MAD began 48 to 96 relaxations, of ordered and random arrangements and of changes to the lowest. Another learned potential also ranked the lowest, with short anneals. DFT relaxed up to 4 of each count, and a lower one may exist.", "reaction": "NH3(g) → NH2* + 0.5 H2(g)", "how_to_read": "A further copy's energy is the mean for those added since the row before. Structures have z from the clean slab's highest atom. Distances between copies leave out H. Only the last listed copy vibrates, with everything else still, and it needn't be a typical one.", "clean_face_in_rev-vdW-DF2": {"sides_Å": [[10.91, 0.0], [0.0, 10.91]], "repeats_of_its_smallest_cell": 16, "work_function_eV": 5.81, "highest_atoms_Å": "Ir 1.36 1.36 -1.82; Ir 1.36 4.09 -1.82; Ir 1.36 6.82 -1.82; Ir 1.36 9.55 -1.82; Ir 4.09 1.36 -1.82; Ir 4.09 4.09 -1.82; Ir 4.09 6.82 -1.82; Ir 4.09 9.55 -1.82; Ir 6.82 1.36 -1.82; Ir 6.82 4.09 -1.82; Ir 6.82 6.82 -1.82; Ir 6.82 9.55 -1.82; Ir 9.55 1.36 -1.82; Ir 9.55 4.09 -1.82; Ir 9.55 6.82 -1.82; Ir 9.55 9.55 -1.82; Ir 0.00 0.00 0.00; Ir 0.00 2.73 0.00; Ir 0.00 5.46 0.00; Ir 0.00 8.19 0.00; Ir 2.73 0.00 0.00; Ir 2.73 2.73 0.00; Ir 2.73 5.46 0.00; Ir 2.73 8.19 0.00; Ir 5.46 0.00 0.00; Ir 5.46 2.73 0.00; Ir 5.46 5.46 0.00; Ir 5.46 8.19 0.00; Ir 8.19 0.00 0.00; Ir 8.19 2.73 0.00; Ir 8.18 5.46 0.00; Ir 8.19 8.19 0.00"}, "layers": [{"copies": 1, "per_nm²": 0.8, "each_further_copy_eV": {"rev-vdW-DF2": -1.09, "r²SCAN+rVV10": -1.22, "optB88-vdW": -1.08, "RPBE": -0.54, "range": "0.68 eV, 69% of their mean size (0.14 eV without RPBE)", "signs": "agree"}, "in_rev-vdW-DF2": {"copies_by_their_bonds": {"N to 2 Ir": 1}, "bonds_to_the_slab_Å": {"N–Ir": "2.08"}, "mean_bader_charge_e": -0.2, "work_function_eV": 5.34, "largest_move_of_a_slab_atom_Å": 0.1, "the_last_copy's_wavenumbers_cm-1": "175 388 502 692 806 828 1480 3353 3451", "structure_Å": "N 4.09 2.72 1.62; H 4.09 3.56 2.20; H 4.09 1.88 2.19"}}, {"copies": 4, "per_nm²": 3.4, "each_further_copy_eV": {"rev-vdW-DF2": -1.03, "r²SCAN+rVV10": -1.17, "optB88-vdW": -1.01, "RPBE": -0.47, "range": "0.70 eV, 76% of their mean size (0.16 eV without RPBE)", "signs": "agree"}, "mean_of_all_copies_eV": {"rev-vdW-DF2": -1.04, "r²SCAN+rVV10": -1.19, "optB88-vdW": -1.03, "RPBE": -0.48}, "in_rev-vdW-DF2": {"copies_by_their_bonds": {"N to 2 Ir": 4}, "bonds_to_the_slab_Å": {"N–Ir": "2.08"}, "to_the_nearest_other_copy_Å": "5.46", "mean_bader_charge_e": -0.23, "work_function_eV": 4.14, "largest_move_of_a_slab_atom_Å": 0.09, "the_last_copy's_wavenumbers_cm-1": "180 390 499 689 807 812 1464 3346 3453", "structure_Å": "N 9.55 10.92 1.60; H 9.55 10.08 2.18; H 9.55 11.77 2.17; N 4.09 2.73 1.60; H 4.09 1.89 2.18; H 4.09 3.58 2.18; N 9.55 5.46 1.60; H 9.55 4.62 2.18; H 9.55 6.31 2.18; N 4.09 8.19 1.60; H 4.09 9.03 2.18; H 4.09 7.34 2.18"}}, {"copies": 6, "per_nm²": 5.0, "each_further_copy_eV": {"rev-vdW-DF2": -0.79, "r²SCAN+rVV10": -0.92, "optB88-vdW": -0.77, "RPBE": -0.18, "range": "0.74 eV, 111% of their mean size (0.15 eV without RPBE)", "signs": "agree"}, "mean_of_all_copies_eV": {"rev-vdW-DF2": -0.96, "r²SCAN+rVV10": -1.1, "optB88-vdW": -0.94, "RPBE": -0.38}, "in_rev-vdW-DF2": {"copies_by_their_bonds": {"N to 2 Ir": 6}, "bonds_to_the_slab_Å": {"N–Ir": "2.08 to 2.09"}, "to_the_nearest_other_copy_Å": "3.86", "mean_bader_charge_e": -0.26, "work_function_eV": 3.5, "largest_move_of_a_slab_atom_Å": 0.08, "the_last_copy's_wavenumbers_cm-1": "186 395 493 688 799 827 1449 3338 3445", "structure_Å": "N 1.36 0.00 1.60; H 1.36 -0.85 2.17; H 1.36 0.85 2.18; N 6.82 5.46 1.60; H 6.82 4.61 2.17; H 6.82 6.30 2.18; N 9.55 2.73 1.59; H 9.56 3.58 2.17; H 9.54 1.88 2.17; N 4.09 8.18 1.59; H 4.08 7.34 2.17; H 4.10 9.03 2.17; N 4.09 2.73 1.59; H 4.10 1.88 2.16; H 4.08 3.57 2.17; N 9.55 8.18 1.59; H 9.54 9.03 2.17; H 9.56 7.34 2.16"}}, {"copies": 8, "per_nm²": 6.7, "each_further_copy_eV": {"rev-vdW-DF2": -0.71, "r²SCAN+rVV10": -0.84, "optB88-vdW": -0.7, "RPBE": -0.1, "range": "0.74 eV, 126% of their mean size (0.14 eV without RPBE)", "signs": "agree"}, "mean_of_all_copies_eV": {"rev-vdW-DF2": -0.89, "r²SCAN+rVV10": -1.03, "optB88-vdW": -0.88, "RPBE": -0.31}, "in_rev-vdW-DF2": {"copies_by_their_bonds": {"N to 2 Ir": 8}, "bonds_to_the_slab_Å": {"N–Ir": "2.09"}, "to_the_nearest_other_copy_Å": "3.86", "mean_bader_charge_e": -0.28, "work_function_eV": 2.93, "largest_move_of_a_slab_atom_Å": 0.07, "the_last_copy's_wavenumbers_cm-1": "191 391 483 680 790 836 1435 3326 3435", "structure_Å": "N 1.36 0.00 1.59; H 1.36 -0.85 2.16; H 1.36 0.85 2.16; N 1.36 5.46 1.59; H 1.36 6.31 2.16; H 1.36 4.61 2.16; N 6.82 5.46 1.59; H 6.82 4.61 2.16; H 6.82 6.31 2.16; N 9.55 2.73 1.59; H 9.55 3.58 2.16; H 9.55 1.88 2.16; N 4.09 8.19 1.59; H 4.09 7.34 2.16; H 4.09 9.04 2.16; N 4.09 2.73 1.59; H 4.09 1.88 2.16; H 4.09 3.58 2.16; N 9.55 8.19 1.59; H 9.55 9.04 2.16; H 9.55 7.34 2.16; N 6.82 10.91 1.59; H 6.82 10.07 2.16; H 6.82 11.76 2.16"}}, {"copies": 9, "per_nm²": 7.6, "each_further_copy_eV": {"rev-vdW-DF2": 0.32, "r²SCAN+rVV10": 0.24, "optB88-vdW": 0.34, "RPBE": 0.93, "range": "0.69 eV, 151% of their mean size (0.10 eV without RPBE)", "signs": "agree"}, "mean_of_all_copies_eV": {"rev-vdW-DF2": -0.76, "r²SCAN+rVV10": -0.89, "optB88-vdW": -0.74, "RPBE": -0.17}, "in_rev-vdW-DF2": {"copies_by_their_bonds": {"N to 2 Ir": 9}, "bonds_to_the_slab_Å": {"N–Ir": "2.06 to 2.11"}, "to_the_nearest_other_copy_Å": "2.99 to 3.83", "mean_bader_charge_e": -0.3, "work_function_eV": 2.69, "largest_move_of_a_slab_atom_Å": 0.17, "the_last_copy's_wavenumbers_cm-1": "178 402 497 683 796 826 1437 3310 3421", "structure_Å": "N 5.44 4.07 1.61; H 6.28 4.08 2.19; H 4.58 4.08 2.17; N 2.73 1.36 1.61; H 3.58 1.37 2.18; H 1.88 1.36 2.18; N 0.02 9.57 1.61; H 0.88 9.57 2.17; H -0.82 9.57 2.19; N 6.95 7.98 1.64; H 6.96 8.66 2.41; H 6.93 7.03 2.02; N 6.83 0.15 1.59; H 6.80 -0.56 2.33; H 6.83 1.08 2.02; N 9.54 2.57 1.59; H 9.58 3.29 2.32; H 9.54 1.65 2.02; N 9.42 5.66 1.64; H 9.41 4.98 2.41; H 9.44 6.61 2.02; N 1.48 5.45 1.65; H 1.48 4.60 2.22; H 1.47 6.30 2.22; N 3.97 8.19 1.65; H 3.98 7.34 2.22; H 3.98 9.04 2.22"}}, {"copies": 10, "per_nm²": 8.4, "each_further_copy_eV": {"rev-vdW-DF2": 0.46, "r²SCAN+rVV10": 0.47, "optB88-vdW": 0.38, "RPBE": 0.94, "range": "0.56 eV, 100% of their mean size (0.09 eV without RPBE)", "signs": "agree"}, "mean_of_all_copies_eV": {"rev-vdW-DF2": -0.64, "r²SCAN+rVV10": -0.76, "optB88-vdW": -0.63, "RPBE": -0.06}, "in_rev-vdW-DF2": {"copies_by_their_bonds": {"N to 2 Ir": 8, "N to 1 Ir": 2}, "bonds_to_the_slab_Å": {"N–Ir": "2.06 to 2.10"}, "to_the_nearest_other_copy_Å": "2.97 to 3.79", "mean_bader_charge_e": -0.3, "work_function_eV": 3.03, "largest_move_of_a_slab_atom_Å": 0.17, "the_last_copy_is_bonded": "N to 1 Ir", "the_last_copy's_wavenumbers_cm-1": "168 215 353 436 654 734 1495 3288 3379", "structure_Å": "N 9.58 5.47 1.60; H 9.57 6.32 2.17; H 9.57 4.62 2.18; N 8.29 9.44 1.64; H 7.49 9.45 2.27; H 9.19 9.53 2.15; N 1.39 2.70 1.57; H 1.38 1.84 2.12; H 1.53 3.51 2.18; N 4.06 0.01 1.60; H 4.07 0.86 2.17; H 4.07 -0.83 2.18; N 1.34 8.16 1.57; H 1.19 8.97 2.18; H 1.35 7.29 2.12; N 5.35 3.99 1.64; H 6.16 3.99 2.27; H 4.46 4.08 2.15; N 5.57 6.95 1.65; H 4.79 6.96 2.31; H 6.46 6.94 2.14; N 8.08 1.49 1.65; H 7.18 1.49 2.14; H 8.86 1.51 2.31; N 2.66 5.33 2.14; H 1.69 5.40 2.47; H 3.14 6.13 2.58; N 0.08 10.78 2.14; H 1.05 10.86 2.47; H -0.41 11.58 2.58"}}, {"copies": 12, "per_nm²": 10.1, "each_further_copy_eV": {"rev-vdW-DF2": 0.32, "r²SCAN+rVV10": 0.27, "optB88-vdW": 0.3, "RPBE": 0.96, "range": "0.69 eV, 149% of their mean size (0.05 eV without RPBE)", "signs": "agree"}, "mean_of_all_copies_eV": {"rev-vdW-DF2": -0.48, "r²SCAN+rVV10": -0.59, "optB88-vdW": -0.48, "RPBE": 0.11}, "in_rev-vdW-DF2": {"copies_by_their_bonds": {"N to 2 Ir": 8, "N to 1 Ir": 4}, "bonds_to_the_slab_Å": {"N–Ir": "2.04 to 2.10"}, "to_the_nearest_other_copy_Å": "2.82 to 3.26", "mean_bader_charge_e": -0.31, "work_function_eV": 3.05, "largest_move_of_a_slab_atom_Å": 0.18, "the_last_copy_is_bonded": "N to 2 Ir", "the_last_copy's_wavenumbers_cm-1": "273 414 535 791 800 938 1472 3099 3377", "structure_Å": "N 8.18 5.29 2.14; H 7.27 5.51 2.55; H 8.88 5.86 2.62; N 8.31 10.76 2.12; H 9.20 11.08 2.51; H 7.56 11.31 2.56; N 1.25 5.51 1.64; H 1.31 4.69 2.25; H 1.25 6.38 2.18; N 1.36 10.86 1.59; H 1.35 9.99 2.12; H 1.40 11.68 2.20; N 2.85 2.80 2.12; H 1.94 2.66 2.57; H 3.49 2.09 2.50; N 5.40 0.21 2.13; H 5.65 -0.66 2.61; H 4.46 0.46 2.46; N 9.70 8.22 1.60; H 9.54 9.07 2.15; H 9.70 7.39 2.20; N 4.20 5.27 1.62; H 4.24 5.98 2.36; H 3.99 4.34 2.05; N 6.88 8.22 1.65; H 6.93 7.39 2.25; H 7.10 9.08 2.18; N 3.93 8.35 1.62; H 3.96 9.27 2.06; H 3.89 7.63 2.35; N 9.63 2.80 1.61; H 9.44 3.67 2.13; H 9.59 1.99 2.24; N 6.68 2.71 1.59; H 6.49 1.85 2.13; H 6.77 3.54 2.19"}}, {"copies": 14, "per_nm²": 11.8, "each_further_copy_eV": {"rev-vdW-DF2": 0.6, "r²SCAN+rVV10": 0.52, "optB88-vdW": 0.61, "RPBE": 1.34, "range": "0.82 eV, 107% of their mean size (0.09 eV without RPBE)", "signs": "agree"}, "mean_of_all_copies_eV": {"rev-vdW-DF2": -0.32, "r²SCAN+rVV10": -0.43, "optB88-vdW": -0.32, "RPBE": 0.29}, "in_rev-vdW-DF2": {"copies_by_their_bonds": {"N to 2 Ir": 8, "N to 1 Ir": 6}, "bonds_to_the_slab_Å": {"N–Ir": "2.03 to 2.09"}, "to_the_nearest_other_copy_Å": "2.72 to 3.02", "mean_bader_charge_e": -0.31, "work_function_eV": 3.07, "largest_move_of_a_slab_atom_Å": 0.2, "the_last_copy_is_bonded": "N to 2 Ir", "the_last_copy's_wavenumbers_cm-1": "279 503 545 800 842 984 1507 3033 3360", "structure_Å": "N 7.94 6.82 1.63; H 8.67 6.77 2.35; H 6.99 6.97 2.05; N -0.11 2.81 2.10; H -0.67 2.05 2.49; H 0.83 2.69 2.50; N 5.58 2.66 2.07; H 6.03 3.50 2.45; H 4.59 2.70 2.39; N 1.18 5.45 1.63; H 1.08 6.29 2.19; H 0.98 4.62 2.19; N 4.23 5.45 1.62; H 4.25 4.60 2.19; H 4.35 6.28 2.21; N -0.11 8.27 2.10; H 0.83 8.16 2.49; H -0.66 7.50 2.50; N 2.85 2.74 2.13; H 2.48 3.56 2.62; H 2.56 1.89 2.63; N 1.19 -0.01 1.62; H 1.09 0.84 2.19; H 0.99 -0.84 2.19; N 5.58 8.11 2.07; H 6.03 8.96 2.45; H 4.59 8.15 2.39; N 8.42 9.55 1.63; H 9.36 9.45 2.06; H 7.68 9.57 2.34; N 4.24 0.00 1.62; H 4.26 -0.86 2.19; H 4.36 0.83 2.21; N 2.85 8.19 2.13; H 2.49 9.01 2.63; H 2.55 7.35 2.63; N 7.94 1.36 1.63; H 6.99 1.52 2.05; H 8.66 1.31 2.35; N 8.42 4.10 1.63; H 9.36 3.99 2.06; H 7.68 4.11 2.34"}}, {"copies": 16, "per_nm²": 13.4, "each_further_copy_eV": {"rev-vdW-DF2": 0.71, "r²SCAN+rVV10": 0.59, "optB88-vdW": 0.74, "RPBE": 1.53, "range": "0.94 eV, 105% of their mean size (0.15 eV without RPBE)", "signs": "agree"}, "mean_of_all_copies_eV": {"rev-vdW-DF2": -0.2, "r²SCAN+rVV10": -0.3, "optB88-vdW": -0.19, "RPBE": 0.44}, "in_rev-vdW-DF2": {"copies_by_their_bonds": {"N to 2 Ir": 8, "N to 1 Ir": 8}, "bonds_to_the_slab_Å": {"N–Ir": "2.03 to 2.05"}, "to_the_nearest_other_copy_Å": "2.61 to 2.76", "mean_bader_charge_e": -0.3, "work_function_eV": 3.15, "largest_move_of_a_slab_atom_Å": 0.14, "the_last_copy_is_bonded": "N to 1 Ir", "the_last_copy's_wavenumbers_cm-1": "299 358 465 571 773 964 1524 2914 3385", "structure_Å": "N 2.69 4.03 1.59; H 3.51 3.87 2.19; H 1.80 3.79 2.09; N 2.77 1.42 1.59; H 3.66 1.67 2.08; H 1.96 1.57 2.20; N 2.89 9.55 1.62; H 3.80 9.62 2.10; H 2.13 9.52 2.31; N 2.57 6.81 1.62; H 3.33 6.83 2.31; H 1.66 6.73 2.10; N 8.23 9.49 1.59; H 9.12 9.24 2.08; H 7.41 9.34 2.20; N 8.15 6.88 1.59; H 8.96 7.04 2.19; H 7.26 7.12 2.09; N 8.03 4.10 1.62; H 8.79 4.09 2.31; H 7.12 4.19 2.10; N 8.35 1.36 1.62; H 9.25 1.29 2.10; H 7.58 1.39 2.31; N 11.08 2.79 2.07; H 10.33 3.32 2.52; H 10.97 1.80 2.39; N 10.92 0.11 2.10; H 10.34 -0.61 2.54; H 11.86 -0.01 2.51; N 10.74 8.25 2.07; H 11.47 8.81 2.53; H 10.88 7.27 2.40; N 10.92 5.57 2.10; H 9.97 5.48 2.50; H 11.45 4.81 2.53; N 5.46 5.35 2.10; H 4.52 5.43 2.50; H 5.99 6.11 2.53; N 5.29 2.67 2.07; H 6.01 2.11 2.53; H 5.43 3.65 2.40; N 5.47 10.80 2.10; H 4.89 11.52 2.54; H 6.40 10.93 2.51; N 5.62 8.12 2.07; H 4.87 7.60 2.52; H 5.51 9.11 2.39"}}, {"copies": 17, "per_nm²": 14.3, "mean_of_all_copies_eV": {"rev-vdW-DF2": 0.07, "r²SCAN+rVV10": -0.03, "optB88-vdW": 0.07, "RPBE": 0.71}, "in_rev-vdW-DF2": {"copies_by_their_bonds": {"N to 2 Ir": 10, "N to 1 Ir": 7}, "bonds_to_the_slab_Å": {"N–Ir": "1.94 to 2.12"}, "to_the_nearest_other_copy_Å": "2.41 to 2.85", "mean_bader_charge_e": -0.31, "work_function_eV": 2.76, "largest_move_of_a_slab_atom_Å": 1.5, "the_last_copy_is_bonded": "N to 1 Ir", "the_last_copy's_wavenumbers_cm-1": "215 286 418 436 879 951 1520 3271 3362", "structure_Å": "N 8.83 6.76 1.51; H 9.83 6.68 1.64; H 8.33 6.70 2.41; N 10.96 2.86 2.11; H 10.15 2.48 2.62; H 11.78 2.45 2.55; N 5.48 2.76 2.09; H 5.80 3.65 2.48; H 4.46 2.75 2.36; N 1.09 5.47 1.60; H 1.05 6.32 2.17; H 0.87 4.61 2.14; N 3.97 5.37 1.64; H 3.97 4.48 2.15; H 4.07 6.16 2.29; N 0.02 8.38 2.12; H 1.04 8.41 2.38; H -0.37 7.63 2.71; N 2.83 2.75 2.11; H 2.29 3.49 2.57; H 2.65 1.88 2.61; N 1.44 10.90 1.55; H 1.35 11.73 2.14; H 1.43 10.05 2.14; N 5.56 8.11 2.08; H 5.71 9.05 2.51; H 4.69 7.77 2.47; N 8.07 8.98 2.04; H 8.98 8.86 2.50; H 7.30 8.52 2.55; N 4.26 11.00 1.60; H 4.37 10.20 2.24; H 4.35 11.86 2.13; N 2.67 8.26 2.12; H 3.29 8.91 2.59; H 2.76 7.35 2.59; N 7.81 1.75 1.99; H 6.84 2.08 2.30; H 8.53 1.93 2.71; N 8.65 4.04 1.53; H 9.62 4.08 1.86; H 8.04 4.05 2.36; N 6.63 5.67 1.46; H 6.48 6.62 1.89; H 6.59 4.97 2.22; N 9.79 10.89 1.76; H 10.08 11.71 2.31; H 10.18 10.04 2.23; N 6.52 10.66 3.13; H 7.18 10.60 3.92; H 6.07 11.58 3.25"}}], "denser_layers": "The search stopped once further copies bound over 3.5 eV more weakly than a lone one on PET-MAD. Beyond 16 in the cell further copies bind over 3.5 eV more weakly than a lone one in rev-vdW-DF2, so those rows are forced packings. A real layer may saturate well before that, or take up more by rebuilding the face further.", "whether_the_methods_agree_on_further_copies": {"margin_eV": 0.05, "on_each_member's_sign": {"agree": 9, "disagree": 0}, "on_each_pair's_order": {"agree": 33, "disagree": 0, "too_close_to_tell": 3}}, "doubts": ["Some of these results are doubtful; see the notes after them."], "notes_on_the_results": {"doubts": ["With 17 in the cell, atoms of the slab move by up to 1.5 Å, which the listed structures don't show. So those energies include a lifting of atoms or a rebuilding of the face, which wasn't searched for itself. They can lie several eV a cell above the lowest, so no further copy's energy is listed between such a row and the next."]}, "run_times": ["a search for a fragment's layers with the learned potential PET-MAD (140 atoms): 3,661 s on 16 vCPUs (AMD EPYC).", "anneals by molecular dynamics, and relaxations with a learned potential, and not DFT, 10 runs (83 to 131 atoms): 85 to 117 s each on one shared H100.", "relaxations with a learned potential, and not DFT, 10 runs (83 to 131 atoms): 1 to 2 s each on one shared H100.", "rev-vdW-DF2 relaxation of a slab in our DFT code, 39 runs (80 to 131 atoms): 58 to 832 s each on 16 vCPUs (AMD EPYC, Intel Xeon).", "rev-vdW-DF2 single point on a slab in our DFT code, with a search for lower electronic states, 12 runs (80 to 131 atoms): 29 to 2,170 s each on 16 vCPUs (AMD EPYC, Intel Xeon).", "r²SCAN+rVV10 single point on a slab in our DFT code, with a search for lower electronic states, 11 runs (80 to 131 atoms): 193 to 697 s each on 16 vCPUs (AMD EPYC, Intel Xeon).", "optB88-vdW single point on a slab in our DFT code, with a search for lower electronic states, 11 runs (80 to 131 atoms): 49 to 230 s each on 16 vCPUs (AMD EPYC, Intel Xeon).", "RPBE single point on a slab in our DFT code, with a search for lower electronic states, 11 runs (80 to 131 atoms): 45 to 181 s each on 16 vCPUs (AMD EPYC, Intel Xeon).", "rev-vdW-DF2 force constants of an adsorbate by finite differences in our DFT code, 10 runs (83 to 131 atoms): 386 to 794 s each on 16 vCPUs (AMD EPYC, Intel Xeon)."]}